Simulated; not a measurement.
{"formula": "SiC", "space_group": "P3m1", "property": "orbital make-up of the electronic states", "method": {"name": "r²SCAN, with Löwdin's projections of the states", "program": "our DFT code", "known_error": "In our tests on 61 crystals, our DFT code and VASP agreed within 0.05 eV on a centre and 1 point on a share nine times in ten, but another choice of orbitals often changes a share by 10 to 60% of itself, and typically moves a centre by 0.1 eV, or by 0.3 for an early metal's d and 0.7 for a metal's p."}, "notes": ["Our DFT code projects the states on free atoms' orbitals, made orthogonal by Löwdin's method, and our own script averages over energy, so counts and shares are approximate.", "A shell's centre is the mean energy of the middle 80% of its filled states, over all its element's atoms, and its marks are the means around their 10% and 90% points. Its count includes its share of the bonds, so a formally empty shell has one too.", "Energies are from the valence-band top, and states are counted down to −17 eV. A shell may have gaps between its marks, so its centre is a mean and needn't be a level. Weight in a distant band can pull a mark far out, and the centre too.", "The shares of the highest filled and the lowest empty state are means over any states that are degenerate with them. Those within 0.3 eV can differ, since a flatter band nearby can outweigh that state.", "The remaining notes are on the crystal's structure and ground state.", "The gap in r²SCAN is typically 20 to 30% too narrow, by our tests."], "caution": "Some of these results are doubtful; see the notes after them.", "values": {"filled_shells": {"Si 3p": {"electrons_per_atom": 2.0, "centre_eV": null, "lower_mark_eV": null, "upper_mark_eV": -1.8}, "C 2p": {"electrons_per_atom": 3.8, "centre_eV": -3.69, "lower_mark_eV": -7.7, "upper_mark_eV": -1.1}}, "shares_within_0.3_eV_of_the_valence_band_top_percent": {"C 2p": 89, "Si 3p": 7, "the rest": 4}, "shares_within_0.3_eV_of_the_conduction_band_bottom_percent": {"Si 3p": 48, "C 2p": 7, "the rest": 45}, "shares_of_the_highest_filled_state_percent": {"C 2p": 92, "Si 3p": 4, "the rest": 4}, "shares_of_the_lowest_empty_state_percent": {"Si 3p": 49, "C 2p": 6, "the rest": 45}}, "structure": {"cell": {"a": 3.078, "c": 45.335}, "sites": [["Si", "1a", 0, 0, 0], ["Si", "1a", 0, 0, 0.1111], ["Si", "1a", 0, 0, 0.2223], ["Si", "1a", 0, 0, 0.3334], ["Si", "1a", 0, 0, 0.4445], ["Si", "1a", 0, 0, 0.5556], ["Si", "1a", 0, 0, 0.6668], ["Si", "1a", 0, 0, 0.7779], ["Si", "1b", "1/3", "2/3", 0.0556], ["Si", "1b", "1/3", "2/3", 0.2778], ["Si", "1b", "1/3", "2/3", 0.5001], ["Si", "1b", "1/3", "2/3", 0.7224], ["Si", "1b", "1/3", "2/3", 0.889], ["Si", "1c", "2/3", "1/3", 0.1667], ["Si", "1c", "2/3", "1/3", 0.389], ["Si", "1c", "2/3", "1/3", 0.6112], ["Si", "1c", "2/3", "1/3", 0.8334], ["Si", "1c", "2/3", "1/3", 0.9445], ["C", "1a", 0, 0, 0.0417], ["C", "1a", 0, 0, 0.1528], ["C", "1a", 0, 0, 0.2639], ["C", "1a", 0, 0, 0.375], ["C", "1a", 0, 0, 0.4862], ["C", "1a", 0, 0, 0.5973], ["C", "1a", 0, 0, 0.7084], ["C", "1a", 0, 0, 0.8196], ["C", "1b", "1/3", "2/3", 0.0974], ["C", "1b", "1/3", "2/3", 0.3196], ["C", "1b", "1/3", "2/3", 0.5419], ["C", "1b", "1/3", "2/3", 0.7641], ["C", "1b", "1/3", "2/3", 0.9308], ["C", "1c", "2/3", "1/3", 0.2085], ["C", "1c", "2/3", "1/3", 0.4308], ["C", "1c", "2/3", "1/3", 0.653], ["C", "1c", "2/3", "1/3", 0.8751], ["C", "1c", "2/3", "1/3", 0.9862]], "relaxed_in": "r²SCAN", "starting_structure": "a calculated one from the Materials Project"}, "ground_state": {"method": "r²SCAN", "program": "our DFT code", "energy_above_hull_meV_per_atom": 0, "magnetic_order": "none"}, "notes_on_the_results": {"notes": ["Part of Si 3p lies far down, among the s bands, which pull its lower mark down to −13.2 eV, and can pull its centre too, which comes out at −6.21 eV, so neither is given as a value.", "The rest of the states lies in shells that aren't named, such as most elements' outer s, or in no orbital, as between the atoms. At the conduction-band bottom it is so large that the named shells are a poor description.", "The remaining notes are on the crystal's structure and ground state.", "Another structure of this formula is level with the crystal within the error of its estimate. The estimate rests on a stored DFT result in VASP's r²SCAN, shifted by a fit to the scale of our DFT code's r²SCAN. Only the shift depends on a structure that a learned potential relaxed."]}, "run_times": {"this_property": ["Our DFT code, r²SCAN single point with density of states (36 atoms, 300 k-points, 1,323-point k-mesh for the density of states): 67 s on 16 vCPUs (AMD EPYC)."]}}